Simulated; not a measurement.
{"material": "rutile TiO₂ with 1 In for Ti and 1 interstitial H in 16 formula units, in the lowest arrangement found, stress-free", "wanted": "its permittivity, soft modes and gap, as a capacitor's dielectric", "series": ["rutile TiO₂ with 1 M for Ti and 1 interstitial H in 16 formula units, in the lowest arrangement found, stress-free: M changes", "rutile TiO₂ with n times 1 In for Ti and 1 interstitial H, in the lowest arrangement found, stress-free: the share changes", "rutile TiO₂ with 1 In for Ti in 16 formula units, made neutral, in the lowest arrangement found, stress-free: what makes it neutral changes"], "method": "Plane-wave PAW DFT in VASP 6.6.1 (a patched build, r10), at 0 K and without spin, in a neutral periodic cell, Ti₁₅InHO₃₂. It has a cutoff of 600 eV, mostly the GW potentials, a correction for Pulay stress, and 8 k-points, moved a quarter of a step off Γ. The learned potential PET-MAD relaxed all 10 distinct arrangements of the added and missing atoms. It then searched for distortions from 214 shaken starts, and PBEsol relaxed its lowest 6 minima and went on from the lowest. The arrangements had two searches, of which the second and longer favoured symmetric ones, and replaced the first only if PBEsol put it 3 meV per formula unit lower. Each functional relaxed the atoms and the lattice itself, and went on downhill wherever a vibration at Γ was unstable, alone or with a strain, whose stiffness was taken from the learned potential. So only distortions with this cell's period were tried. Force constants are by central differences: along all 144 directions in PBEsol, and along the soft and polar ones (22 in r²SCAN+rVV10 and 23 in the LDA) in the others, with PBEsol's between the rest. Optical permittivities and Born charges are by perturbation theory, which VASP doesn't have for meta-GGAs. So each permittivity that is labelled r²SCAN+rVV10 has that functional's structure and forces, but PBEsol's optical part and Born charges on that structure. For fields of 1 MV/cm, the atoms are relaxed at fixed strain under the field's forces on their zero-field Born charges, with the symmetry that the field leaves. Gaps are on a finer mesh through Γ. A hybrid's is for the r²SCAN+rVV10 structure, as PBEsol's gap there plus the hybrid's change from it on a coarse mesh. The dielectric-dependent hybrid is PBE0 with its share of exact exchange set to 1 over PBEsol's mean optical permittivity there.", "definitions": "Permittivities are relative and at fixed strain, for one domain with classical ions at 0 K, and have no part from moving walls, hopping defects or carriers. a, b and c are the conventional axes of the ideal rutile structure, as this cell deforms them. Where it shears them, values along a, b and c are along the three perpendicular directions that lie nearest to them. A mean is a third of the trace. A numerical range is for every force constant being 0.1 eV/Å² stiffer or softer, and a permittivity is given as over a value where a direction that carries a dipole is too flat to resolve. The permittivity between two fields is the change in electric displacement over the change in field, each applied to the relaxed cell. An axis's soft mode is the lowest transverse vibration that gives at least a tenth of the ions' permittivity along it, or else the one that gives most. Where several give about a tenth, a slight change in the forces can change which that is. A negative frequency is an imaginary one. A polar distortion is one that allows a polarisation which the ions on their ideal sites wouldn't, and may be only a dopant's off-centring. Shifts are from the nearest ideal sites, less the anions' mean shift. Their polarisation has no part from the electrons, and includes that of the atoms that move around a dopant or vacancy, which isn't ferroelectricity. Space groups hold within 0.012 Å, and coordinations are Hoppe's effective ones. A cell's framework is the bonds of the cations on Ti's sites, up to 1.3 times each one's mean length. The cell counts as its phase while it keeps most of the ideal framework's bonds, gains few others, and keeps roughly its shape, so it may be tilted, distorted, or rebuilt around a dopant.", "known_errors": ["Against measurements, where the first method is judged by marks that were set beforehand. In these checks alone, a cell with any polar distortion counts as having a 1/ε of 0, since none of the measured crystals is ferroelectric.", "1/ε of rutile, anatase, SnO₂ and GeO₂ at room temperature, in r²SCAN+rVV10, PBEsol and the LDA: 7 values are off by a mean 27%, 31% and 21%, or with signs −23%, −31% and −19% (mark 20%). That misses.", "1/ε of rutile, titanates and BaZrO₃ under 50 K, in r²SCAN+rVV10, PBEsol and the LDA: 6 values are off by a mean 32%, 49% and 31%, or with signs −27%, −49% and −2.7% (mark 20%). That misses.", "1/ε between undoped oxides or their axes, in r²SCAN+rVV10, PBEsol and the LDA: 20 changes are off by 23%, 24% and 26% of their mean size (mark 50%); the sign is right in 20, 20 and 20 of 20 (mark 80%). That passes. Scored again afterwards, with each polar cell's own permittivity: 20 changes are off by 24%, 26% and 26% of their mean size; the sign is right in 20, 19 and 20 of 20.", "1/ε with doping or alloying, in rutile, perovskites and MgO, where Al in rutile has only a sign, in r²SCAN+rVV10, PBEsol and the LDA: 7 changes are off by 132%, 122% and 136% of their mean size (mark 50%); the sign is right in 8, 5 and 7 of 10 (mark 80%). That misses. Scored again afterwards, with each polar cell's own permittivity: 7 changes are off by 62%, 72% and 63% of their mean size; the sign is right in 8, 6 and 7 of 10.", "SrTiO₃'s permittivity between ±1 MV/cm at room temperature, from a fit that is probably extrapolated, and which of two directions in rutile a field lowers more, in r²SCAN+rVV10, PBEsol and the LDA: 1 value is off by 39%, 54% and 17%, or with signs 39%, 54% and 17% (mark 30%); the sign is right in 1, 1 and 1 of 1 (mark 100%). That misses.", "Undoped oxides' soft modes at room temperature, in r²SCAN+rVV10, PBEsol and the LDA: 11 values are off by a mean 17%, 27% and 15%, or with signs −14%, −27% and −9% (mark 15%). That misses.", "Undoped oxides' lattice constants at room temperature, in r²SCAN+rVV10, PBEsol and the LDA: 12 values are off by a mean 0.2%, 0.3% and 1.2%, or with signs −0.2%, −0.3% and −1.2% (mark 0.5%). That passes.", "Undoped oxides' optical permittivity, which for the first method is PBEsol's on its structure, in r²SCAN+rVV10, PBEsol and the LDA: 7 values are off by a mean 15%, 16% and 15%, or with signs 15%, 16% and 15% (mark 10%). That misses.", "Undoped oxides' gaps, mostly optical ones, in HSE06, the dielectric-dependent hybrid, r²SCAN+rVV10, PBEsol and the LDA: 18 values are off by a mean 8%, 6%, 29%, 42% and 40%, or with signs −2.6%, 3.0%, −29%, −42% and −40% (mark 10%); 11 changes are off by 38%, 20%, 38%, 48% and 43% of their mean size (mark 50%); the sign is right in 10, 11, 10, 9 and 10 of 11 (mark 80%). That passes.", "Undoped rutile TiO₂ is much too soft here. Its permittivity in r²SCAN+rVV10 is about 270 along a and 440 along c, against a measured 90 and 167 at room temperature, and 115 and 251 at 4 K (Samara and Peercy). So it probably turns polar too readily with strain or dopants. In PBEsol even the stress-free crystal distorts, by its vibration at (½, ½, ¼), which the real one doesn't.", "A ferroelectric cell's permittivity is that of one frozen domain. So a dopant or strain that makes it more polar can lower it here, and yet raise it at room temperature, by bringing the Curie point nearer. No such permittivity has a check against measurements.", "A finer k-mesh moved a soft mode's force constant by up to 0.1 eV/Å² in rutile, anatase and SrTiO₃, which is about 3% of a permittivity of 100, and 30% of one of 1,000. Equivalent axes can differ by as much. Four cases were repeated whole on finer meshes, which moved their gaps by under 1%.", "In the first 63 repeats in Quantum ESPRESSO, with other potentials, PBEsol's 1/ε differed by a median 3%. Soft crystals differed more: KTaO₃'s permittivity was about 330 here and 2,500 there, and BaO's 109 and 75.", "A doped cell is one arrangement, and not an average over them. So the arrangement, and the cell's shape, can decide the sign of a change, and of a trend with the share.", "The learned potential slightly favours polar forms. Of the first 135 cells that were searched again from another seed, two ended lower, by 1 and 4 meV per formula unit. "], "doubts": ["Some of these results are doubtful; see the notes after them."], "static_permittivity_along_a_b_c": {"r²SCAN+rVV10": [145, 163, 317], "PBEsol": [156, 195, 368], "LDA": [120, 142, 251]}, "mean_static_permittivity": {"r²SCAN+rVV10": 208, "PBEsol": 240, "LDA": 171}, "principal_static_permittivities": {"r²SCAN+rVV10": [140, 164, 321], "PBEsol": [149, 189, 380], "LDA": [120, 142, 251]}, "optical_permittivity_along_a_b_c": {"PBEsol on the r²SCAN+rVV10 structure": [6.86, 6.9, 8.15], "PBEsol": [6.79, 6.82, 8.07], "LDA": [6.95, 7.01, 8.2]}, "along c (the most polarisable axis in PBEsol)": {"static_permittivity's_numerical_range": {"r²SCAN+rVV10": [287, 358], "PBEsol": [328, 424], "LDA": [235, 269]}, "permittivity_between_fields_of_±1_MV_per_cm": {"r²SCAN+rVV10": 241, "PBEsol": 311, "LDA": 213}, "polarisation_gained_in_each_field_uC_per_cm2": {"r²SCAN+rVV10": [17.8, 24.7], "PBEsol": [19.03, 35.82], "LDA": [16.85, 20.67]}, "energy_stored_in_each_field_J_per_cm3": {"r²SCAN+rVV10": [7.81, 10.51], "PBEsol": [7.86, 13.33], "LDA": [7.68, 9.58]}}, "soft_mode_along_a_b_c_per_cm": {"r²SCAN+rVV10": [56, 62, 56], "PBEsol": [100, 53, 62], "LDA": [111, 102, 76]}, "its_share_of_the_ions'_permittivity": {"r²SCAN+rVV10": [0.1, 0.12, 0.22], "PBEsol": [0.11, 0.22, 0.33], "LDA": [0.11, 0.11, 0.2]}, "the_cell's_lowest_and_highest_optical_vibration_per_cm": {"PBEsol": [52, 3276]}, "gap_eV": {"r²SCAN+rVV10": 2.32, "PBEsol": 1.98, "LDA": 1.95, "HSE06": 3.51, "dielectric-dependent hybrid": 3.2}, "dielectric-dependent_hybrid's_share_of_exact_exchange": 0.137, "space_group": {"r²SCAN+rVV10": "P1, whose arrangement is itself polar", "PBEsol": "P1, whose arrangement is itself polar", "LDA": "P1, whose arrangement is itself polar"}, "a_b_c_A": {"r²SCAN+rVV10": [4.578, 4.653, 2.975], "PBEsol": [4.587, 4.663, 2.965], "LDA": [4.53, 4.628, 2.943]}, "angles_deg": {"r²SCAN+rVV10": [90.0, 90.0, 90.5], "PBEsol": [90.0, 90.0, 90.6], "LDA": [90.0, 90.0, 90.5]}, "volume_per_formula_unit_A3": {"r²SCAN+rVV10": 31.68, "PBEsol": 31.7, "LDA": 30.85}, "mean_polar_shift_of_Ti_along_a_b_c_A": {"r²SCAN+rVV10": [-0.021, 0.013, 0.017], "PBEsol": [-0.023, 0.016, 0.031], "LDA": [-0.016, 0.009, 0.012]}, "polarisation_of_the_ions'_shifts_by_formal_charges_uC_per_cm2": {"r²SCAN+rVV10": 5.7, "PBEsol": 8.0, "LDA": 4.3}, "what_explains_them_in_r²SCAN+rVV10": {"by_element": {"Ti": {"mean_bond_A": 1.951, "shortest_bond_A": 1.845, "coordination": 5.8, "largest_shift_A": 0.21, "mean_PBEsol_born_charge_along_a_b_c_e": [5.95, 6.04, 7.35]}, "In": {"mean_bond_A": 2.118, "shortest_bond_A": 2.107, "coordination": 6.0, "largest_shift_A": 0.01, "mean_PBEsol_born_charge_along_a_b_c_e": [3.88, 3.94, 3.92]}, "O": {"largest_shift_A": 0.2, "mean_PBEsol_born_charge_along_a_b_c_e": [-2.93, -2.97, -3.58]}, "H": {"mean_bond_A": 0.979, "shortest_bond_A": 0.979, "coordination": 1.0, "largest_shift_A": 0.2, "mean_PBEsol_born_charge_along_a_b_c_e": [0.76, 0.55, 0.46]}}, "framework's_bonds": {"ideal": 96, "lost": 0, "new": 0}, "valence_edge": {"over_the_mean_potential_at_the_oxygen_cores_eV": 122.71, "elements'_shares": {"O": 0.98}}, "conduction_edge": {"over_the_mean_potential_at_the_oxygen_cores_eV": 125.03, "elements'_shares": {"Ti": 0.95, "O": 0.05}}}, "changes": {"from": "rutile TiO₂, stress-free", "1000 over the mean static permittivity": {"r²SCAN+rVV10": 1.7, "PBEsol": 2.1, "LDA": 1.8, "methods_agree_on_the_sign": "yes"}, "the permittivity between fields of ±1 MV/cm along the most polarisable axis": {"r²SCAN+rVV10": -63.0, "PBEsol": -104.0, "LDA": -59.0, "methods_agree_on_the_sign": "yes"}, "the gap, in eV": {"r²SCAN+rVV10": 0.11, "PBEsol": 0.11, "LDA": 0.11, "HSE06": 0.11, "dielectric-dependent hybrid": 0.2, "methods_agree_on_the_sign": "yes"}}, "r²SCAN+rVV10_structure": {"cell_A": [[4.555, 4.631, 5.949], [4.557, 4.63, -5.95], [-4.599, 4.674, -5.948]], "fractional_positions": {"Ti": "0.1302 0.3758 0.0110; 0.0041 0.9963 0.0019; 0.3702 0.1192 0.0011; 0.1278 0.8703 0.5025; 0.0021 0.4896 0.5205; 0.3808 0.6259 0.5134; 0.2680 0.2367 0.5221; 0.5012 0.0103 0.4899; 0.8821 0.1209 0.4973; 0.2478 0.7519 0.9946; 0.6357 0.8702 0.0102; 0.4975 0.4945 0.0009; 0.8518 0.6304 0.9724; 0.7546 0.2384 0.0073; 0.7438 0.7529 0.4903", "In": "0.6249 0.3756 0.4994", "O": "0.0960 0.1032 0.4922; 0.2201 0.2721 0.6990; 0.4744 0.0256 0.6953; 0.0363 0.4936 0.2961; 0.0891 0.6018 0.9886; 0.2824 0.2285 0.3062; 0.1559 0.1476 0.0090; 0.3404 0.3514 0.9913; 0.5952 0.0970 0.9976; 0.0277 0.9778 0.8032; 0.2758 0.7279 0.7994; 0.1539 0.6501 0.5068; 0.3429 0.8530 0.4933; 0.5311 0.4744 0.8055; 0.2142 0.7690 0.1937; 0.3869 0.4053 0.5079; 0.5864 0.6209 0.4904; 0.7875 0.2177 0.8205; 0.4593 0.5321 0.1781; 0.6613 0.1332 0.5036; 0.8629 0.3478 0.4885; 0.7164 0.2764 0.1937; 0.9706 0.0218 0.1991; 0.7164 0.7759 0.6908; 0.9642 0.5245 0.6946; 0.5274 0.9784 0.2997; 0.4025 0.9006 0.0026; 0.7788 0.7226 0.3058; 0.6519 0.6513 0.0021; 0.8422 0.8489 0.9934; 0.9055 0.3980 0.0087; 0.9045 0.9002 0.5028", "H": "0.1035 0.5763 0.2775"}}, "notes_on_the_results": {"doubts": ["In r²SCAN+rVV10, PBEsol and the LDA the cell is polar, so its permittivity may be a frozen ferroelectric's, and far from that at room temperature."]}, "run_times": ["a search with the learned potential PET-MAD, 2 runs (49 atoms): 264 to 314 s each on 16 vCPUs (AMD EPYC).", "a search with the learned potential PET-MAD, 2 runs (49 atoms): 297 to 311 s each on 32 vCPUs (AMD EPYC, Intel Xeon).", "PBEsol relaxation in VASP, 16 runs (49 atoms): 310 to 1,285 s each on 32 vCPUs (AMD EPYC, Intel Xeon).", "PBEsol forces on displaced atoms in VASP, 32 runs (49 atoms): 1,341 to 3,400 s each on 32 vCPUs (AMD EPYC, Intel Xeon).", "r²SCAN+rVV10 relaxation in VASP, 4 runs (49 atoms): 794 to 2,191 s each on 32 vCPUs (AMD EPYC, Intel Xeon).", "PBEsol permittivity and Born charges by perturbation theory in VASP, 3 runs (49 atoms): 2,947 to 5,127 s each on 32 vCPUs (Intel Xeon).", "r²SCAN+rVV10 forces on displaced atoms in VASP, 17 runs (49 atoms): 933 to 2,435 s each on 32 vCPUs (AMD EPYC, Intel Xeon).", "r²SCAN+rVV10 relaxation under constant forces in VASP, 7 runs (49 atoms): 1,177 to 3,312 s each on 32 vCPUs (AMD EPYC, Intel Xeon).", "r²SCAN+rVV10 levels on a fine mesh in VASP (49 atoms): 1,383 s on 32 vCPUs (AMD EPYC).", "PBEsol relaxation under constant forces in VASP, 4 runs (49 atoms): 575 to 1,314 s each on 32 vCPUs (AMD EPYC, Intel Xeon).", "PBEsol levels on a fine mesh in VASP, 3 runs (49 atoms): 789 to 1,310 s each on 32 vCPUs (AMD EPYC).", "LDA relaxation in VASP, 2 runs (49 atoms): 761 to 885 s each on 32 vCPUs (Intel Xeon).", "LDA forces on displaced atoms in VASP, 9 runs (49 atoms): 304 to 2,095 s each on 32 vCPUs (AMD EPYC, Intel Xeon).", "LDA permittivity and Born charges by perturbation theory in VASP (49 atoms): 2,516 s on 32 vCPUs (AMD EPYC).", "LDA relaxation under constant forces in VASP, 2 runs (49 atoms): 1,212 to 1,280 s each on 32 vCPUs (AMD EPYC).", "LDA levels on a fine mesh in VASP (49 atoms): 982 s on 32 vCPUs (AMD EPYC).", "HSE06 single point in VASP, 2 runs (49 atoms): 1,560 to 1,768 s each on 32 vCPUs (AMD EPYC, Intel Xeon).", "dielectric-dependent hybrid single point in VASP (49 atoms): 1,879 s on 32 vCPUs (AMD EPYC)."]}